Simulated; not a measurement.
{"formula": "Zr2TiNi3PdAs4", "space_group": "Pm", "property": "relaxed structure and formation energy", "method": {"name": "r²SCAN", "program": "dft", "known_error": "On compounds other than oxides and halides in our tests, it missed measured formation enthalpies by 0.06 eV per atom and volumes by 1.6% on average. Its competing phases and elements may have used any of our builds. Put on one zero, their energies agreed within 0.13 meV per atom in nine of ten, but about one magnetic run in fifty ended in another state."}, "notes": ["A learned potential took the relaxation's first steps, and DFT finished it. No distortion of lower symmetry was looked for, except any that an order of spins or orbitals brings, so the crystal may be unstable against one.", "The hull is built from a list of measured and predicted phases of these elements, in the same method. Most of those were relaxed by a learned potential and then loosely by DFT, which in a few left the potential's cell as it was.", "In our tests the cohesive energies of 22 transition metals missed by 0.4 eV per atom on average, and a compound carries its elements' errors in proportion.", "The states at the Fermi level are averaged over about 0.1 eV.", "A label such as Zr1 counts that element's sites, in the structure's order.", "The formation energy is relative to ω-Zr (lower in r²SCAN than its usual form), ω-Ti (lower in r²SCAN than its usual form), ferromagnetic fcc Ni, fcc Pd (ferromagnetic in r²SCAN, unlike the real metal; the moments lower that metal by about 10 meV per Pd atom) and black As (not its usual form).", "Our list of phases has no other structure of this formula, so none was compared."], "structure": {"cell": {"a": 6.405, "b": 3.796, "c": 7.298, "beta": 90.18}, "sites": [["Zr", "1a", 0, 0, 0], ["Zr", "1b", 0.0662, 0.5, 0.3854], ["Ti", "1a", 0.5127, 0, 0.879], ["Ni", "1a", 0.9056, 0, 0.634], ["Ni", "1b", 0.1541, 0.5, 0.7501], ["Ni", "1b", 0.6891, 0.5, 0.1284], ["Pd", "1a", 0.392, 0, 0.2661], ["As", "1a", 0.2934, 0, 0.5959], ["As", "1a", 0.7739, 0, 0.322], ["As", "1b", 0.304, 0.5, 0.0513], ["As", "1b", 0.7734, 0.5, 0.7946]], "relaxed_in": "r²SCAN", "before_relaxation": {"source": "a calculated one from the Open Quantum Materials Database", "space_group": "Pm", "cell": {"a": 6.4, "b": 3.814, "c": 7.365, "beta": 90}, "sites": [["Zr", "1a", 0, 0, 0], ["Zr", "1b", 0.0692, 0.5, 0.3812], ["Ti", "1a", 0.5135, 0, 0.8757], ["Ni", "1a", 0.9073, 0, 0.6326], ["Ni", "1b", 0.1617, 0.5, 0.7463], ["Ni", "1b", 0.689, 0.5, 0.1276], ["Pd", "1a", 0.3938, 0, 0.2609], ["As", "1a", 0.3011, 0, 0.5904], ["As", "1a", 0.7745, 0, 0.3231], ["As", "1b", 0.3053, 0.5, 0.0473], ["As", "1b", 0.7749, 0.5, 0.7928]]}}, "values": {"formation_energy_eV_per_atom": -0.834, "energy_above_hull_meV_per_atom": 28, "cohesive_energy_eV_per_atom": 4.98, "band_gap_eV": 0.0, "states_at_fermi_level_per_eV_per_atom": 0.15, "unenhanced_sommerfeld_coefficient_mJ_per_K2_per_mol_of_atoms": 0.35, "density_g_per_cm3": 7.6, "volume_Å3_per_atom": 16.13, "magnetic_order": "none", "dimensions_of_bonding": 3, "is_polar": true, "nearest_neighbours_Å": {"Ni–As": 2.38, "Pd–As": 2.48, "Ti–As": 2.49, "Zr–As": 2.7, "Zr–Ni": 2.72}, "neighbours": {"Zr1": "5 Ni (1 at 2.74, 2 at 2.81 and 2 at 2.91 Å), 5 As (2 at 2.74, 1 at 2.76 and 2 at 2.82 Å), 1 Pd at 3.17 Å, 2 Ti at 3.24 and 3.40 Å and 2 Zr at 3.42 Å [1 more As at 3.50 Å]", "Zr2": "5 As (2 at 2.70, 2 at 2.84 and 1 at 2.88 Å), 4 Ni (1 at 2.72, 2 at 2.82 and 1 at 3.05 Å), 2 Pd at 2.95 Å and 2 Zr at 3.42 Å [1 more As at 3.53 Å]", "Ti": "5 As (1 at 2.49, 2 at 2.60 and 2 at 2.64 Å), 5 Ni (2 at 2.86, 1 at 3.09 and 2 at 3.12 Å), 1 Pd at 2.93 Å and 2 Zr at 3.24 and 3.40 Å", "Ni1": "4 As (2 at 2.39, 1 at 2.43 and 1 at 2.50 Å), 2 Ni at 2.62 Å, 3 Zr (1 at 2.74 and 2 at 2.82 Å) and 1 Ti at 3.09 Å [NiAs₄ tetrahedron, angles 104 to 114°]", "Ni2": "4 As (2 at 2.38, 1 at 2.40 and 1 at 2.46 Å), 2 Ni at 2.62 Å, 3 Zr (1 at 2.72 and 2 at 2.81 Å) and 2 Ti at 3.12 Å [NiAs₄ tetrahedron, angles 106 to 116°]", "Ni3": "4 As (2 at 2.43, 1 at 2.50 and 1 at 2.53 Å), 2 Ti at 2.86 Å, 2 Pd at 2.87 Å and 3 Zr (2 at 2.91 and 1 at 3.05 Å)", "Pd": "4 As (1 at 2.48, 1 at 2.49 and 2 at 2.52 Å), 2 Ni at 2.87 Å, 1 Ti at 2.93 Å and 3 Zr (2 at 2.95 and 1 at 3.17 Å)", "As1": "3 Ni (2 at 2.38 and 1 at 2.50 Å), 1 Pd at 2.49 Å, 1 Ti at 2.49 Å and 2 Zr at 2.84 Å", "As2": "3 Ni at 2.43 Å, 1 Pd at 2.48 Å and 3 Zr (2 at 2.70 and 1 at 2.76 Å)", "As3": "2 Ni at 2.40 and 2.53 Å, 2 Pd at 2.52 Å, 2 Ti at 2.64 Å and 3 Zr (2 at 2.74 and 1 at 2.88 Å)", "As4": "4 Ni (2 at 2.39, 1 at 2.46 and 1 at 2.50 Å), 2 Ti at 2.60 Å and 2 Zr at 2.82 Å"}, "shortest_distances_of_other_pairs_Å": {"Ti–Ti": 3.8, "Pd–Pd": 3.8}, "lowest_mixture_of_other_formulas": [{"formula": "Zr2Ni3As3", "space_group": "Pnma", "share_of_atoms": 0.367, "formation_energy_eV_per_atom": -0.861, "structure_is_from": "OQMD"}, {"formula": "Ti3Ni4As4", "space_group": "Pm", "share_of_atoms": 0.333, "formation_energy_eV_per_atom": -0.76, "structure_is_from": "OQMD"}, {"formula": "Zr3Pd4As4", "space_group": "Pm", "share_of_atoms": 0.212, "formation_energy_eV_per_atom": -0.934, "structure_is_from": "OQMD"}, {"formula": "Zr2NiAs2", "space_group": "P6_3/mmc", "share_of_atoms": 0.069, "formation_energy_eV_per_atom": -1.142, "structure_is_from": "the Materials Project"}, {"formula": "ZrPd3", "space_group": "P6_3/mmc", "share_of_atoms": 0.018, "formation_energy_eV_per_atom": -0.847, "structure_is_from": "the Materials Project"}], "energy_above_that_mixture_meV_per_atom": 28}, "notes_on_the_results": {"notes": ["Through its 5 As, Zr1 shares edges with 4 Zr, 2 Ti, 5 Ni and 1 Pd, and corners with 4 Ti, 5 Ni and 3 Pd. Through its 5 As, Zr2 shares edges with 4 Zr, 4 Ni and 2 Pd, and corners with 4 Ti, 6 Ni and 2 Pd. Through its 5 As, Ti shares edges with 2 Zr, 2 Ti, 5 Ni and 1 Pd, and corners with 8 Zr, 5 Ni and 3 Pd. Through its 4 As, Ni1 shares edges with 3 Zr, 1 Ti and 2 Ni, and corners with 3 Zr, 3 Ti, 6 Ni (Ni–As–Ni 105 to 129°) and 2 Pd. Through its 4 As, Ni2 shares edges with 3 Zr, 2 Ti and 2 Ni, and corners with 3 Zr, 2 Ti, 4 Ni (Ni–As–Ni 106 to 126°) and 4 Pd. Through its 4 As, Ni3 shares edges with 3 Zr, 2 Ti and 2 Pd, and corners with 5 Zr and 8 Ni (Ni–As–Ni 103 to 129°). Through its 4 As, Pd shares edges with 3 Zr, 1 Ti and 2 Ni, and corners with 5 Zr, 3 Ti, 6 Ni and 2 Pd (Pd–As–Pd 98°).", "No lower state came from starting with parallel or opposed spins.", "It has no gap, as the valence and conduction bands overlap, by at least 0.25 eV."]}, "run_times": {"relaxation_and_ground_state": ["The learned potential PET-OMat, first guess at the structure, which DFT may not use (11 atoms): 10 s on 4 vCPUs (Intel Xeon).", "r²SCAN single point, 4 runs (11 atoms): from 23 s (192 k-points, light settings) to 34 s (48 k-points, spin-polarised) on 4 vCPUs (AMD EPYC), summing to 1.9 min.", "r²SCAN single point, 8 runs: from 17 s (11 atoms, 192 k-points, spin-polarised, light settings) to 40 s (22 atoms, 96 k-points, spin-polarised, light settings) on 16 vCPUs (AMD EPYC), summing to 3.9 min.", "r²SCAN relaxation (11 atoms, 210 k-points, 6 steps): 29 s on 16 vCPUs (AMD EPYC).", "r²SCAN single point with band energies, 3 runs (11 atoms, 252 k-points): from 16 s (bands at 25 k-points) to 87 s (bands at 1,146 k-points) on 16 vCPUs (AMD EPYC), summing to 2.3 min.", "Together these used 1.9 vCPU-hours."]}}